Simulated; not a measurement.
{"material": "amorphous ScSmO₃ on GaN", "family": "amorphous insulators on GaN and silicon carbide", "design": {"channel": "GaN", "host": "Sc", "guest": "Sm", "share": 0.5, "nitrogen": 0}, "what": "one periodic stack of amorphous ScSmO₃ and GaN(0001), with two interfaces", "formula": "Ga120Sc21Sm21H18N120O72", "method": "Quenched from the melt with the learned potential PET-MAD, and partly relaxed in r²SCAN (our DFT code) with the channel's inner planes held. The barriers use this stack's line-up, HSE06 edges for the channel, and dielectric-dependent PBE0 edges for the vibrating glass. The channel is two mirrored halves, whose backs are capped with hydrogen and face each other across a gap.", "check_against_measurements": {"summary": "Barriers for holes were compared with 18 photoemission values from three groups, mostly of simple oxides on GaN. A change of insulator within one group's values was 0.63 eV off, against 1.03 eV for predicting no change, but among the metal oxides alone it was hardly better than predicting no change. Barriers for electrons failed the same check (1.6 eV off, no better than no change), and oxynitrides, the interface's own dipole and the other properties are unchecked.", "properties": {"barrier for holes": {"bar": "missed, with an error in a change of 0.63 eV, where 0.5 was allowed and predicting no change gives 1.03", "least_change_taken_as_resolved": "0.65 eV"}}, "failed": {"barrier for electrons": "an error in a change of 1.63 eV, against a bar of 0.50 and 1.60 for predicting no change"}}, "known_limit": "Against 12 measured cases on GaN and SiC, ten of this method's conduction edges were within about 0.8 eV, as often high as low. MgO's was about 3 eV too low, and that of an oxide of Al and Ti 1.5 eV too high. So a change in the barrier for electrons between insulators was no better than predicting none. Where our DFT code holds a lanthanide's 4f shell in the core, it uses pslibrary's PAW files with an added f projector. That projector was set by agreement with VASP, so a repeat in VASP isn't wholly independent.", "caveats": ["The learned potential treated Sm as Y. DFT has Sm with its 4f shell in the core, so the edges leave out any 4f levels.", "By our own rule, a cell is partly crystallised if its cations' strongest Bragg peak is over half a perfect crystal's. Glassy ones have 0.15 to 0.4 of it, and some lie between.", "The hybrid's gaps of these glasses can miss those of real films by about 2 eV either way. Silica's is 9.9 eV against a measured 8.9 (Afanas'ev and Stesmans, 2000), and MgO's barriers on GaN are 2.3 eV for holes and 0.1 for electrons, against a measured 1.2 and 2.8 (Supardan and colleagues, 2019)."], "quench_ps": 13.8, "partly_crystallised": false, "strongest_bragg_peak_of_the_cations": 0.407, "barriers_ev": {"electrons": 1.183, "holes": 1.246}, "r2scan_gap_at_one_k_point_ev": 2.421, "largest_force_left_ev_angstrom": 0.065, "structure_from_learned_potential": {"lattice_angstrom": [[9.567, 5.524, 0.0], [-9.567, 5.524, 0.0], [0.0, 0.0, 44.897]], "sites_fractional": [["Ga", 0.002, 0.503, 0.6256], ["Ga", 0.1627, 0.836, 0.6256], ["Ga", 0.9996, 0.999, 0.6245], ["Ga", 0.1699, 0.3305, 0.6243], ["Ga", 0.3326, 0.6616, 0.6237], ["Ga", 0.3402, 0.1678, 0.6269], ["Ga", 0.5003, 0.4958, 0.6239], ["Ga", 0.6709, 0.8385, 0.6221], ["Ga", 0.4869, 0.9843, 0.6257], ["Ga", 0.6686, 0.3348, 0.6265], ["Ga", 0.8326, 0.6633, 0.6251], ["Ga", 0.8334, 0.1681, 0.6252], ["N", 0.1675, 0.6691, 0.6111], ["N", 0.3307, 0.9991, 0.6108], ["N", 0.17, 0.1629, 0.6111], ["N", 0.3338, 0.4962, 0.6097], ["N", 0.4989, 0.8286, 0.6094], ["N", 0.5036, 0.3317, 0.6105], ["N", 0.6675, 0.667, 0.6107], ["N", 0.8376, 0.0055, 0.6098], ["N", 0.6605, 0.1607, 0.6131], ["N", 0.8336, 0.497, 0.6106], ["N", 0.996, 0.8318, 0.6103], ["N", 0.0014, 0.3343, 0.6114], ["Ga", 0.1666, 0.6672, 0.5675], ["Ga", 0.3328, 0.0002, 0.5675], ["Ga", 0.1677, 0.1659, 0.5675], ["Ga", 0.3335, 0.4995, 0.5667], ["Ga", 0.4996, 0.8331, 0.5665], ["Ga", 0.5005, 0.3325, 0.5672], ["Ga", 0.667, 0.6664, 0.5671], ["Ga", 0.8346, 0.0013, 0.5666], ["Ga", 0.6653, 0.1657, 0.5682], ["Ga", 0.8332, 0.4994, 0.5673], ["Ga", 0.9996, 0.8331, 0.5671], ["Ga", 0.0003, 0.3337, 0.5675], ["N", 0.0, 0.5, 0.5528], ["N", 0.1667, 0.8333, 0.5528], ["N", 0.0, 0.0, 0.5528], ["N", 0.1667, 0.3333, 0.5528], ["N", 0.3333, 0.6667, 0.5528], ["N", 0.3333, 0.1667, 0.5528], ["N", 0.5, 0.5, 0.5528], ["N", 0.6667, 0.8333, 0.5528], ["N", 0.5, 0.0, 0.5528], ["N", 0.6667, 0.3333, 0.5528], ["N", 0.8333, 0.6667, 0.5528], ["N", 0.8333, 0.1667, 0.5528], ["Ga", 0.0, 0.5, 0.5092], ["Ga", 0.1667, 0.8333, 0.5092], ["Ga", 0.0, 0.0, 0.5092], ["Ga", 0.1667, 0.3333, 0.5092], ["Ga", 0.3333, 0.6667, 0.5092], ["Ga", 0.3333, 0.1667, 0.5092], ["Ga", 0.5, 0.5, 0.5092], ["Ga", 0.6667, 0.8333, 0.5092], ["Ga", 0.5, 0.0, 0.5092], ["Ga", 0.6667, 0.3333, 0.5092], ["Ga", 0.8333, 0.6667, 0.5092], ["Ga", 0.8333, 0.1667, 0.5092], ["N", 0.1667, 0.6667, 0.495], ["N", 0.3333, 1.0, 0.495], ["N", 0.1667, 0.1667, 0.495], ["N", 0.3333, 0.5, 0.495], ["N", 0.5, 0.8333, 0.495], ["N", 0.5, 0.3333, 0.495], ["N", 0.6667, 0.6667, 0.495], ["N", 0.8333, 1.0, 0.495], ["N", 0.6667, 0.1667, 0.495], ["N", 0.8333, 0.5, 0.495], ["N", 0.0, 0.8333, 0.495], ["N", 1.0, 0.3333, 0.495], ["Ga", 0.1667, 0.6667, 0.4514], ["Ga", 0.3333, 1.0, 0.4514], ["Ga", 0.1667, 0.1667, 0.4514], ["Ga", 0.3333, 0.5, 0.4514], ["Ga", 0.5, 0.8333, 0.4514], ["Ga", 0.5, 0.3333, 0.4514], ["Ga", 0.6667, 0.6667, 0.4514], ["Ga", 0.8333, 1.0, 0.4514], ["Ga", 0.6667, 0.1667, 0.4514], ["Ga", 0.8333, 0.5, 0.4514], ["Ga", 0.0, 0.8333, 0.4514], ["Ga", 1.0, 0.3333, 0.4514], ["N", 0.0, 0.5, 0.4371], ["N", 0.1667, 0.8333, 0.4371], ["N", 0.0, 0.0, 0.4371], ["N", 0.1667, 0.3333, 0.4371], ["N", 0.3333, 0.6667, 0.4371], ["N", 0.3333, 0.1667, 0.4371], ["N", 0.5, 0.5, 0.4371], ["N", 0.6667, 0.8333, 0.4371], ["N", 0.5, 0.0, 0.4371], ["N", 0.6667, 0.3333, 0.4371], ["N", 0.8333, 0.6667, 0.4371], ["N", 0.8333, 0.1667, 0.4371], ["Ga", 0.0, 0.5, 0.3935], ["Ga", 0.1667, 0.8333, 0.3935], ["Ga", 0.0, 0.0, 0.3935], ["Ga", 0.1667, 0.3333, 0.3935], ["Ga", 0.3333, 0.6667, 0.3935], ["Ga", 0.3333, 0.1667, 0.3935], ["Ga", 0.5, 0.5, 0.3935], ["Ga", 0.6667, 0.8333, 0.3935], ["Ga", 0.5, 0.0, 0.3935], ["Ga", 0.6667, 0.3333, 0.3935], ["Ga", 0.8333, 0.6667, 0.3935], ["Ga", 0.8333, 0.1667, 0.3935], ["N", 0.1667, 0.6667, 0.3793], ["N", 0.3333, 1.0, 0.3793], ["N", 0.1667, 0.1667, 0.3793], ["N", 0.3333, 0.5, 0.3793], ["N", 0.5, 0.8333, 0.3793], ["N", 0.5, 0.3333, 0.3793], ["N", 0.6667, 0.6667, 0.3793], ["N", 0.8333, 1.0, 0.3793], ["N", 0.6667, 0.1667, 0.3793], ["N", 0.8333, 0.5, 0.3793], ["N", 0.0, 0.8333, 0.3793], ["N", 1.0, 0.3333, 0.3793], ["H", 0.3333, 1.0, 0.3566], ["H", 0.1667, 0.1667, 0.3566], ["H", 0.3333, 0.5, 0.3566], ["H", 0.5, 0.8333, 0.3566], ["H", 0.6667, 0.6667, 0.3566], ["H", 0.6667, 0.1667, 0.3566], ["H", 0.8333, 0.5, 0.3566], ["H", 0.0, 0.8333, 0.3566], ["H", 1.0, 0.3333, 0.3566], ["Ga", 0.9961, 0.4948, 0.9998], ["Ga", 0.166, 0.829, 0.9996], ["Ga", 0.9991, 0.9994, 0.0011], ["Ga", 0.1674, 0.3343, 0.9992], ["Ga", 0.3324, 0.6643, 0.0011], ["Ga", 0.3301, 0.1605, 0.0001], ["Ga", 0.4975, 0.4961, 1.0], ["Ga", 0.6658, 0.8302, 0.0003], ["Ga", 0.4982, 0.9969, 0.0003], ["Ga", 0.6649, 0.3293, 0.9983], ["Ga", 0.8291, 0.6603, 0.9995], ["Ga", 0.8311, 0.1642, 1.0], ["N", 0.1632, 0.6622, 0.0143], ["N", 0.3316, 0.9949, 0.0146], ["N", 0.1668, 0.1661, 0.0143], ["N", 0.333, 0.4982, 0.0145], ["N", 0.4999, 0.8322, 0.0146], ["N", 0.4987, 0.3287, 0.0137], ["N", 0.6654, 0.6634, 0.0142], ["N", 0.8309, 0.9976, 0.0144], ["N", 0.6644, 0.1641, 0.0138], ["N", 0.8294, 0.4954, 0.014], ["N", 0.9973, 0.8293, 0.0134], ["N", 0.9978, 0.3303, 0.0143], ["Ga", 0.166, 0.666, 0.0577], ["Ga", 0.3332, 0.9993, 0.0578], ["Ga", 0.1672, 0.1671, 0.0577], ["Ga", 0.3333, 0.4995, 0.0578], ["Ga", 0.5003, 0.8334, 0.0579], ["Ga", 0.5003, 0.3327, 0.0573], ["Ga", 0.6667, 0.6662, 0.0577], ["Ga", 0.8329, 0.9998, 0.0578], ["Ga", 0.6666, 0.1668, 0.0575], ["Ga", 0.8326, 0.4992, 0.0575], ["Ga", 0.9997, 0.8325, 0.0574], ["Ga", 0.9998, 0.3331, 0.0576], ["N", 0.0, 0.5, 0.0721], ["N", 0.1667, 0.8333, 0.0721], ["N", 0.0, 0.0, 0.0721], ["N", 0.1667, 0.3333, 0.0721], ["N", 0.3333, 0.6667, 0.0721], ["N", 0.3333, 0.1667, 0.0721], ["N", 0.5, 0.5, 0.0721], ["N", 0.6667, 0.8333, 0.0721], ["N", 0.5, 0.0, 0.0721], ["N", 0.6667, 0.3333, 0.0721], ["N", 0.8333, 0.6667, 0.0721], ["N", 0.8333, 0.1667, 0.0721], ["Ga", 0.0, 0.5, 0.1157], ["Ga", 0.1667, 0.8333, 0.1157], ["Ga", 0.0, 0.0, 0.1157], ["Ga", 0.1667, 0.3333, 0.1157], ["Ga", 0.3333, 0.6667, 0.1157], ["Ga", 0.3333, 0.1667, 0.1157], ["Ga", 0.5, 0.5, 0.1157], ["Ga", 0.6667, 0.8333, 0.1157], ["Ga", 0.5, 0.0, 0.1157], ["Ga", 0.6667, 0.3333, 0.1157], ["Ga", 0.8333, 0.6667, 0.1157], ["Ga", 0.8333, 0.1667, 0.1157], ["N", 0.1667, 0.6667, 0.13], ["N", 0.3333, 1.0, 0.13], ["N", 0.1667, 0.1667, 0.13], ["N", 0.3333, 0.5, 0.13], ["N", 0.5, 0.8333, 0.13], ["N", 0.5, 0.3333, 0.13], ["N", 0.6667, 0.6667, 0.13], ["N", 0.8333, 1.0, 0.13], ["N", 0.6667, 0.1667, 0.13], ["N", 0.8333, 0.5, 0.13], ["N", 0.0, 0.8333, 0.13], ["N", 1.0, 0.3333, 0.13], ["Ga", 0.1667, 0.6667, 0.1735], ["Ga", 0.3333, 1.0, 0.1735], ["Ga", 0.1667, 0.1667, 0.1735], ["Ga", 0.3333, 0.5, 0.1735], ["Ga", 0.5, 0.8333, 0.1735], ["Ga", 0.5, 0.3333, 0.1735], ["Ga", 0.6667, 0.6667, 0.1735], ["Ga", 0.8333, 1.0, 0.1735], ["Ga", 0.6667, 0.1667, 0.1735], ["Ga", 0.8333, 0.5, 0.1735], ["Ga", 0.0, 0.8333, 0.1735], ["Ga", 1.0, 0.3333, 0.1735], ["N", 0.0, 0.5, 0.1878], ["N", 0.1667, 0.8333, 0.1878], ["N", 0.0, 0.0, 0.1878], ["N", 0.1667, 0.3333, 0.1878], ["N", 0.3333, 0.6667, 0.1878], ["N", 0.3333, 0.1667, 0.1878], ["N", 0.5, 0.5, 0.1878], ["N", 0.6667, 0.8333, 0.1878], ["N", 0.5, 0.0, 0.1878], ["N", 0.6667, 0.3333, 0.1878], ["N", 0.8333, 0.6667, 0.1878], ["N", 0.8333, 0.1667, 0.1878], ["Ga", 0.0, 0.5, 0.2314], ["Ga", 0.1667, 0.8333, 0.2314], ["Ga", 0.0, 0.0, 0.2314], ["Ga", 0.1667, 0.3333, 0.2314], ["Ga", 0.3333, 0.6667, 0.2314], ["Ga", 0.3333, 0.1667, 0.2314], ["Ga", 0.5, 0.5, 0.2314], ["Ga", 0.6667, 0.8333, 0.2314], ["Ga", 0.5, 0.0, 0.2314], ["Ga", 0.6667, 0.3333, 0.2314], ["Ga", 0.8333, 0.6667, 0.2314], ["Ga", 0.8333, 0.1667, 0.2314], ["N", 0.1667, 0.6667, 0.2456], ["N", 0.3333, 1.0, 0.2456], ["N", 0.1667, 0.1667, 0.2456], ["N", 0.3333, 0.5, 0.2456], ["N", 0.5, 0.8333, 0.2456], ["N", 0.5, 0.3333, 0.2456], ["N", 0.6667, 0.6667, 0.2456], ["N", 0.8333, 1.0, 0.2456], ["N", 0.6667, 0.1667, 0.2456], ["N", 0.8333, 0.5, 0.2456], ["N", 0.0, 0.8333, 0.2456], ["N", 1.0, 0.3333, 0.2456], ["H", 0.3333, 1.0, 0.2684], ["H", 0.1667, 0.1667, 0.2684], ["H", 0.3333, 0.5, 0.2684], ["H", 0.5, 0.8333, 0.2684], ["H", 0.6667, 0.6667, 0.2684], ["H", 0.6667, 0.1667, 0.2684], ["H", 0.8333, 0.5, 0.2684], ["H", 0.0, 0.8333, 0.2684], ["H", 1.0, 0.3333, 0.2684], ["O", 0.5663, 0.5446, 0.8458], ["Sc", 0.3292, 0.9877, 0.9328], ["Sm", 0.468, 0.3141, 0.9313], ["O", 0.672, 0.4796, 0.9038], ["Sm", 0.9947, 0.8399, 0.9339], ["O", 0.9847, 0.496, 0.9588], ["O", 0.5033, 0.4867, 0.9593], ["Sc", 0.0326, 0.262, 0.8086], ["O", 0.5037, 0.6735, 0.7304], ["O", 0.1637, 0.2988, 0.8482], ["O", 0.5787, 0.1611, 0.8416], ["O", 0.988, 0.9955, 0.6669], ["Sc", 0.7665, 0.6364, 0.8635], ["O", 0.1746, 0.9835, 0.9049], ["Sm", 0.7962, 0.9618, 0.8741], ["O", 0.6929, 0.0384, 0.7251], ["O", 0.9106, 0.7596, 0.7699], ["Sc", 0.1781, 0.1484, 0.8752], ["Sm", 0.7021, 0.2364, 0.756], ["O", 0.6791, 0.3406, 0.669], ["O", 0.085, 0.6357, 0.7845], ["O", 0.1554, 0.3344, 0.9587], ["Sc", 0.0487, 0.5019, 0.7506], ["Sm", 0.1366, 0.8141, 0.8713], ["O", 0.1615, 0.427, 0.7812], ["O", 0.5457, 0.0406, 0.7854], ["Sm", 0.0306, 0.3484, 0.6916], ["Sc", 0.1243, 0.8097, 0.7538], ["O", 0.3367, 0.6499, 0.6646], ["O", 0.8217, 0.7916, 0.8989], ["O", 0.8157, 0.3097, 0.9004], ["Sc", 0.4992, 0.8234, 0.9373], ["O", 0.3073, 0.8298, 0.7352], ["O", 0.0285, 0.4454, 0.8324], ["O", 0.1682, 0.0069, 0.8453], ["O", 0.1943, 0.9491, 0.7861], ["Sm", 0.5778, 0.7129, 0.8145], ["O", 0.8751, 0.155, 0.8433], ["O", 0.0253, 0.6633, 0.7193], ["O", 0.7087, 0.5461, 0.7192], ["O", 0.1454, 0.8424, 0.6662], ["Sc", 0.8353, 0.4891, 0.9317], ["O", 0.9627, 0.7051, 0.8396], ["O", 0.479, 0.6689, 0.9024], ["O", 0.7948, 0.8131, 0.8391], ["O", 0.9914, 0.1543, 0.7182], ["O", 0.0069, 0.5087, 0.6672], ["Sc", 0.7201, 0.6911, 0.7503], ["Sc", 0.2301, 0.6114, 0.8117], ["O", 0.1671, 0.3116, 0.6649], ["Sc", 0.827, 0.0068, 0.6905], ["O", 0.9993, 0.1394, 0.8958], ["Sc", 0.0092, 0.3256, 0.8716], ["Sm", 0.3708, 0.0305, 0.8164], ["Sm", 0.1797, 0.1537, 0.6919], ["O", 0.6485, 0.8117, 0.9592], ["O", 0.3153, 0.8197, 0.9072], ["Sm", 0.2328, 0.1452, 0.7634], ["Sm", 0.6123, 0.1239, 0.6873], ["O", 0.8284, 0.158, 0.9583], ["Sc", 0.349, 0.4827, 0.8738], ["Sc", 0.8627, 0.0351, 0.7552], ["O", 0.8811, 0.3732, 0.7248], ["Sm", 0.5064, 0.8661, 0.7534], ["O", 0.8162, 0.8629, 0.7204], ["Sc", 0.6948, 0.0921, 0.8188], ["Sc", 0.845, 0.5049, 0.6935], ["O", 0.5027, 0.9937, 0.9576], ["Sc", 0.9146, 0.5271, 0.8162], ["Sm", 0.6445, 0.6522, 0.9298], ["O", 0.3375, 0.6782, 0.9604], ["O", 0.0009, 0.6539, 0.9073], ["Sm", 0.9839, 0.8858, 0.8101], ["O", 0.8289, 0.1713, 0.6674], ["O", 0.7486, 0.4532, 0.8458], ["O", 0.1694, 0.834, 0.9583], ["O", 0.7056, 0.8656, 0.7762], ["O", 0.3707, 0.6241, 0.8427], ["O", 0.5081, 0.4958, 0.6647], ["Sc", 0.6549, 0.2969, 0.8759], ["O", 0.547, 0.2063, 0.7236], ["O", 0.3944, 0.2242, 0.7973], ["Sm", 0.2358, 0.7407, 0.6908], ["O", 0.3264, 0.3254, 0.7303], ["O", 0.5625, 0.5558, 0.7799], ["O", 0.6175, 0.9112, 0.8401], ["O", 0.3486, 0.3113, 0.8914], ["Sm", 0.5266, 0.6774, 0.6835], ["Sm", 0.5155, 0.3633, 0.7003], ["O", 0.6718, 0.3217, 0.9563], ["O", 0.8234, 0.6499, 0.9572], ["O", 0.6824, 0.8632, 0.6631], ["O", 0.8403, 0.6498, 0.6656], ["O", 0.3918, 0.6844, 0.7837], ["O", 0.8465, 0.1834, 0.7828], ["O", 0.7618, 0.4102, 0.7868], ["O", 0.3632, 0.1883, 0.6679], ["O", 0.2869, 0.816, 0.8391], ["O", 0.0342, 0.0956, 0.7862], ["Sc", 0.6747, 0.1488, 0.9314], ["O", 0.6359, 0.9694, 0.9045], ["Sm", 0.5804, 0.4083, 0.8093], ["Sm", 0.9691, 0.8176, 0.6954], ["Sm", 0.1649, 0.6047, 0.9297], ["O", 0.3354, 0.141, 0.9594], ["O", 0.4524, 0.9462, 0.6663], ["O", 0.172, 0.4733, 0.8938], ["Sm", 0.444, 0.8157, 0.8704], ["Sc", 0.0038, 0.1739, 0.9409], ["O", 0.193, 0.5158, 0.7233], ["Sc", 0.3449, 0.5121, 0.7521], ["O", 0.994, 0.0064, 0.9599], ["O", 0.1413, 0.9834, 0.7266], ["O", 0.5129, 0.1587, 0.9081]]}, "structure_after_r2scan": {"lattice_angstrom": [[9.567, 5.524, 0.0], [-9.567, 5.524, 0.0], [0.0, 0.0, 44.897]], "sites_fractional": [["Ga", 0.0035, 0.5044, 0.6256], ["Ga", 0.1621, 0.8439, 0.6252], ["Ga", 0.9952, 0.9972, 0.6238], ["Ga", 0.1735, 0.3288, 0.6241], ["Ga", 0.3272, 0.6589, 0.6233], ["Ga", 0.3504, 0.1724, 0.6242], ["Ga", 0.5033, 0.5047, 0.6233], ["Ga", 0.6738, 0.8422, 0.6215], ["Ga", 0.4861, 0.98, 0.6251], ["Ga", 0.6702, 0.3393, 0.6259], ["Ga", 0.8351, 0.6649, 0.6243], ["Ga", 0.8351, 0.1719, 0.6257], ["N", 0.1663, 0.6744, 0.6114], ["N", 0.334, 0.9998, 0.6098], ["N", 0.1719, 0.1599, 0.611], ["N", 0.3332, 0.4966, 0.6092], ["N", 0.4972, 0.8247, 0.6093], ["N", 0.5085, 0.3412, 0.6096], ["N", 0.672, 0.6721, 0.61], ["N", 0.8385, 0.0104, 0.609], ["N", 0.6594, 0.1614, 0.6135], ["N", 0.8361, 0.498, 0.6101], ["N", 0.9955, 0.8336, 0.6094], ["N", 0.0055, 0.3365, 0.6116], ["Ga", 0.1661, 0.668, 0.5676], ["Ga", 0.3332, 0.9997, 0.5669], ["Ga", 0.1674, 0.1654, 0.5674], ["Ga", 0.3333, 0.4995, 0.5665], ["Ga", 0.4993, 0.8323, 0.5664], ["Ga", 0.5014, 0.3344, 0.5667], ["Ga", 0.6678, 0.6672, 0.5669], ["Ga", 0.8348, 0.0021, 0.5663], ["Ga", 0.6652, 0.1658, 0.5684], ["Ga", 0.8337, 0.4995, 0.5671], ["Ga", 0.9995, 0.8332, 0.5667], ["Ga", 0.0008, 0.334, 0.5677], ["N", 0.0, 0.5, 0.5528], ["N", 0.1667, 0.8333, 0.5528], ["N", 0.0, 0.0, 0.5528], ["N", 0.1667, 0.3333, 0.5528], ["N", 0.3333, 0.6667, 0.5528], ["N", 0.3333, 0.1667, 0.5528], ["N", 0.5, 0.5, 0.5528], ["N", 0.6667, 0.8333, 0.5528], ["N", 0.5, 0.0, 0.5528], ["N", 0.6667, 0.3333, 0.5528], ["N", 0.8333, 0.6667, 0.5528], ["N", 0.8333, 0.1667, 0.5528], ["Ga", 0.0, 0.5, 0.5092], ["Ga", 0.1667, 0.8333, 0.5092], ["Ga", 0.0, 0.0, 0.5092], ["Ga", 0.1667, 0.3333, 0.5092], ["Ga", 0.3333, 0.6667, 0.5092], ["Ga", 0.3333, 0.1667, 0.5092], ["Ga", 0.5, 0.5, 0.5092], ["Ga", 0.6667, 0.8333, 0.5092], ["Ga", 0.5, 0.0, 0.5092], ["Ga", 0.6667, 0.3333, 0.5092], ["Ga", 0.8333, 0.6667, 0.5092], ["Ga", 0.8333, 0.1667, 0.5092], ["N", 0.1667, 0.6667, 0.495], ["N", 0.3333, 1.0, 0.495], ["N", 0.1667, 0.1667, 0.495], ["N", 0.3333, 0.5, 0.495], ["N", 0.5, 0.8333, 0.495], ["N", 0.5, 0.3333, 0.495], ["N", 0.6667, 0.6667, 0.495], ["N", 0.8333, 1.0, 0.495], ["N", 0.6667, 0.1667, 0.495], ["N", 0.8333, 0.5, 0.495], ["N", 0.0, 0.8333, 0.495], ["N", 1.0, 0.3333, 0.495], ["Ga", 0.1667, 0.6667, 0.4514], ["Ga", 0.3333, 1.0, 0.4514], ["Ga", 0.1667, 0.1667, 0.4514], ["Ga", 0.3333, 0.5, 0.4514], ["Ga", 0.5, 0.8333, 0.4514], ["Ga", 0.5, 0.3333, 0.4514], ["Ga", 0.6667, 0.6667, 0.4514], ["Ga", 0.8333, 1.0, 0.4514], ["Ga", 0.6667, 0.1667, 0.4514], ["Ga", 0.8333, 0.5, 0.4514], ["Ga", 0.0, 0.8333, 0.4514], ["Ga", 1.0, 0.3333, 0.4514], ["N", 0.0, 0.5, 0.4371], ["N", 0.1667, 0.8333, 0.4371], ["N", 0.0, 0.0, 0.4371], ["N", 0.1667, 0.3333, 0.4371], ["N", 0.3333, 0.6667, 0.4371], ["N", 0.3333, 0.1667, 0.4371], ["N", 0.5, 0.5, 0.4371], ["N", 0.6667, 0.8333, 0.4371], ["N", 0.5, 0.0, 0.4371], ["N", 0.6667, 0.3333, 0.4371], ["N", 0.8333, 0.6667, 0.4371], ["N", 0.8333, 0.1667, 0.4371], ["Ga", 0.0, 0.5, 0.3935], ["Ga", 0.1667, 0.8333, 0.3935], ["Ga", 0.0, 0.0, 0.3935], ["Ga", 0.1667, 0.3333, 0.3935], ["Ga", 0.3333, 0.6667, 0.3935], ["Ga", 0.3333, 0.1667, 0.3935], ["Ga", 0.5, 0.5, 0.3935], ["Ga", 0.6667, 0.8333, 0.3935], ["Ga", 0.5, 0.0, 0.3935], ["Ga", 0.6667, 0.3333, 0.3935], ["Ga", 0.8333, 0.6667, 0.3935], ["Ga", 0.8333, 0.1667, 0.3935], ["N", 0.1667, 0.6667, 0.3793], ["N", 0.3333, 1.0, 0.3793], ["N", 0.1667, 0.1667, 0.3793], ["N", 0.3333, 0.5, 0.3793], ["N", 0.5, 0.8333, 0.3793], ["N", 0.5, 0.3333, 0.3793], ["N", 0.6667, 0.6667, 0.3793], ["N", 0.8333, 1.0, 0.3793], ["N", 0.6667, 0.1667, 0.3793], ["N", 0.8333, 0.5, 0.3793], ["N", 0.0, 0.8333, 0.3793], ["N", 1.0, 0.3333, 0.3793], ["H", 0.3333, 1.0, 0.3566], ["H", 0.1667, 0.1667, 0.3566], ["H", 0.3333, 0.5, 0.3566], ["H", 0.5, 0.8333, 0.3566], ["H", 0.6667, 0.6667, 0.3566], ["H", 0.6667, 0.1667, 0.3566], ["H", 0.8333, 0.5, 0.3566], ["H", 0.0, 0.8333, 0.3566], ["H", 1.0, 0.3333, 0.3566], ["Ga", 0.995, 0.496, 0.0007], ["Ga", 0.1674, 0.8313, 0.0002], ["Ga", 0.9997, 0.0059, 0.002], ["Ga", 0.1688, 0.3387, 0.9997], ["Ga", 0.3347, 0.6675, 0.0022], ["Ga", 0.33, 0.1621, 0.0014], ["Ga", 0.4981, 0.4991, 0.0014], ["Ga", 0.6665, 0.8338, 0.0009], ["Ga", 0.4988, 0.0001, 0.0011], ["Ga", 0.665, 0.3321, 0.9988], ["Ga", 0.8288, 0.6622, 0.0004], ["Ga", 0.8311, 0.1668, 0.0006], ["N", 0.1636, 0.6637, 0.0145], ["N", 0.332, 0.9966, 0.0152], ["N", 0.1679, 0.1707, 0.0149], ["N", 0.3335, 0.5009, 0.0153], ["N", 0.5014, 0.8359, 0.0153], ["N", 0.499, 0.3308, 0.0142], ["N", 0.6662, 0.667, 0.0148], ["N", 0.8309, 0.0007, 0.0151], ["N", 0.665, 0.1671, 0.0142], ["N", 0.8292, 0.4976, 0.0146], ["N", 0.9982, 0.8336, 0.0131], ["N", 0.9984, 0.332, 0.0147], ["Ga", 0.166, 0.6662, 0.0578], ["Ga", 0.3333, 0.9994, 0.0582], ["Ga", 0.1673, 0.168, 0.058], ["Ga", 0.333, 0.4996, 0.0582], ["Ga", 0.5005, 0.8341, 0.0582], ["Ga", 0.5004, 0.3329, 0.0576], ["Ga", 0.6668, 0.6669, 0.058], ["Ga", 0.8326, 0.0002, 0.0582], ["Ga", 0.6666, 0.1671, 0.0577], ["Ga", 0.8325, 0.4993, 0.0578], ["Ga", 0.9997, 0.8331, 0.0574], ["Ga", 0.0001, 0.3332, 0.0578], ["N", 0.0, 0.5, 0.0721], ["N", 0.1667, 0.8333, 0.0721], ["N", 0.0, 0.0, 0.0721], ["N", 0.1667, 0.3333, 0.0721], ["N", 0.3333, 0.6667, 0.0721], ["N", 0.3333, 0.1667, 0.0721], ["N", 0.5, 0.5, 0.0721], ["N", 0.6667, 0.8333, 0.0721], ["N", 0.5, 0.0, 0.0721], ["N", 0.6667, 0.3333, 0.0721], ["N", 0.8333, 0.6667, 0.0721], ["N", 0.8333, 0.1667, 0.0721], ["Ga", 0.0, 0.5, 0.1157], ["Ga", 0.1667, 0.8333, 0.1157], ["Ga", 0.0, 0.0, 0.1157], ["Ga", 0.1667, 0.3333, 0.1157], ["Ga", 0.3333, 0.6667, 0.1157], ["Ga", 0.3333, 0.1667, 0.1157], ["Ga", 0.5, 0.5, 0.1157], ["Ga", 0.6667, 0.8333, 0.1157], ["Ga", 0.5, 0.0, 0.1157], ["Ga", 0.6667, 0.3333, 0.1157], ["Ga", 0.8333, 0.6667, 0.1157], ["Ga", 0.8333, 0.1667, 0.1157], ["N", 0.1667, 0.6667, 0.13], ["N", 0.3333, 1.0, 0.13], ["N", 0.1667, 0.1667, 0.13], ["N", 0.3333, 0.5, 0.13], ["N", 0.5, 0.8333, 0.13], ["N", 0.5, 0.3333, 0.13], ["N", 0.6667, 0.6667, 0.13], ["N", 0.8333, 1.0, 0.13], ["N", 0.6667, 0.1667, 0.13], ["N", 0.8333, 0.5, 0.13], ["N", 0.0, 0.8333, 0.13], ["N", 1.0, 0.3333, 0.13], ["Ga", 0.1667, 0.6667, 0.1735], ["Ga", 0.3333, 1.0, 0.1735], ["Ga", 0.1667, 0.1667, 0.1735], ["Ga", 0.3333, 0.5, 0.1735], ["Ga", 0.5, 0.8333, 0.1735], ["Ga", 0.5, 0.3333, 0.1735], ["Ga", 0.6667, 0.6667, 0.1735], ["Ga", 0.8333, 1.0, 0.1735], ["Ga", 0.6667, 0.1667, 0.1735], ["Ga", 0.8333, 0.5, 0.1735], ["Ga", 0.0, 0.8333, 0.1735], ["Ga", 1.0, 0.3333, 0.1735], ["N", 0.0, 0.5, 0.1878], ["N", 0.1667, 0.8333, 0.1878], ["N", 0.0, 0.0, 0.1878], ["N", 0.1667, 0.3333, 0.1878], ["N", 0.3333, 0.6667, 0.1878], ["N", 0.3333, 0.1667, 0.1878], ["N", 0.5, 0.5, 0.1878], ["N", 0.6667, 0.8333, 0.1878], ["N", 0.5, 0.0, 0.1878], ["N", 0.6667, 0.3333, 0.1878], ["N", 0.8333, 0.6667, 0.1878], ["N", 0.8333, 0.1667, 0.1878], ["Ga", 0.0, 0.5, 0.2314], ["Ga", 0.1667, 0.8333, 0.2314], ["Ga", 0.0, 0.0, 0.2314], ["Ga", 0.1667, 0.3333, 0.2314], ["Ga", 0.3333, 0.6667, 0.2314], ["Ga", 0.3333, 0.1667, 0.2314], ["Ga", 0.5, 0.5, 0.2314], ["Ga", 0.6667, 0.8333, 0.2314], ["Ga", 0.5, 0.0, 0.2314], ["Ga", 0.6667, 0.3333, 0.2314], ["Ga", 0.8333, 0.6667, 0.2314], ["Ga", 0.8333, 0.1667, 0.2314], ["N", 0.1667, 0.6667, 0.2456], ["N", 0.3333, 1.0, 0.2456], ["N", 0.1667, 0.1667, 0.2456], ["N", 0.3333, 0.5, 0.2456], ["N", 0.5, 0.8333, 0.2456], ["N", 0.5, 0.3333, 0.2456], ["N", 0.6667, 0.6667, 0.2456], ["N", 0.8333, 1.0, 0.2456], ["N", 0.6667, 0.1667, 0.2456], ["N", 0.8333, 0.5, 0.2456], ["N", 0.0, 0.8333, 0.2456], ["N", 1.0, 0.3333, 0.2456], ["H", 0.3333, 1.0, 0.2684], ["H", 0.1667, 0.1667, 0.2684], ["H", 0.3333, 0.5, 0.2684], ["H", 0.5, 0.8333, 0.2684], ["H", 0.6667, 0.6667, 0.2684], ["H", 0.6667, 0.1667, 0.2684], ["H", 0.8333, 0.5, 0.2684], ["H", 0.0, 0.8333, 0.2684], ["H", 1.0, 0.3333, 0.2684], ["O", 0.5568, 0.5489, 0.8483], ["Sc", 0.3298, 0.9934, 0.9334], ["Sm", 0.4537, 0.316, 0.9322], ["O", 0.669, 0.4818, 0.9044], ["Sm", 0.9954, 0.8516, 0.9366], ["O", 0.9772, 0.4936, 0.9601], ["O", 0.5004, 0.494, 0.9611], ["Sc", 0.0276, 0.2755, 0.8093], ["O", 0.5054, 0.6825, 0.7321], ["O", 0.1585, 0.3077, 0.8481], ["O", 0.5722, 0.1848, 0.8412], ["O", 0.9708, 0.9882, 0.6656], ["Sc", 0.7622, 0.6437, 0.8642], ["O", 0.1784, 0.9992, 0.9058], ["Sm", 0.7946, 0.9752, 0.875], ["O", 0.6928, 0.0589, 0.7253], ["O", 0.9078, 0.7767, 0.7636], ["Sc", 0.1715, 0.1572, 0.8752], ["Sm", 0.6956, 0.2534, 0.7554], ["O", 0.6864, 0.3551, 0.6678], ["O", 0.0776, 0.6461, 0.7847], ["O", 0.1604, 0.3495, 0.9591], ["Sc", 0.0457, 0.5149, 0.7503], ["Sm", 0.1216, 0.8182, 0.872], ["O", 0.1556, 0.4372, 0.7815], ["O", 0.5413, 0.0564, 0.7861], ["Sm", 0.0655, 0.3606, 0.6926], ["Sc", 0.1217, 0.8186, 0.7538], ["O", 0.3095, 0.6301, 0.6638], ["O", 0.829, 0.7987, 0.8988], ["O", 0.8144, 0.3166, 0.9014], ["Sc", 0.5023, 0.835, 0.9384], ["O", 0.3043, 0.8444, 0.7341], ["O", 0.028, 0.4596, 0.8333], ["O", 0.1508, 0.0137, 0.8452], ["O", 0.1809, 0.9583, 0.7851], ["Sm", 0.5698, 0.7219, 0.8156], ["O", 0.8707, 0.173, 0.8438], ["O", 0.0224, 0.6631, 0.7199], ["O", 0.7212, 0.5713, 0.718], ["O", 0.1507, 0.8804, 0.6656], ["Sc", 0.8338, 0.495, 0.9327], ["O", 0.949, 0.713, 0.8384], ["O", 0.4736, 0.6774, 0.9026], ["O", 0.7813, 0.8159, 0.8406], ["O", 0.9954, 0.1531, 0.7194], ["O", 0.0137, 0.5132, 0.667], ["Sc", 0.7032, 0.702, 0.7505], ["Sc", 0.2217, 0.6232, 0.8123], ["O", 0.1844, 0.2994, 0.664], ["Sc", 0.8303, 0.0241, 0.6898], ["O", 0.9997, 0.1547, 0.8965], ["Sc", 0.0044, 0.3379, 0.8721], ["Sm", 0.3569, 0.04, 0.8166], ["Sm", 0.1883, 0.11, 0.6844], ["O", 0.6559, 0.8267, 0.9598], ["O", 0.3118, 0.8276, 0.9092], ["Sm", 0.2154, 0.1594, 0.76], ["Sm", 0.5992, 0.1318, 0.6855], ["O", 0.8285, 0.1671, 0.9591], ["Sc", 0.3433, 0.4871, 0.8728], ["Sc", 0.8545, 0.0526, 0.7549], ["O", 0.8849, 0.3797, 0.7243], ["Sm", 0.5015, 0.8809, 0.7536], ["O", 0.7846, 0.8696, 0.7196], ["Sc", 0.6901, 0.114, 0.8196], ["Sc", 0.8529, 0.5033, 0.6919], ["O", 0.5032, 0.0019, 0.9588], ["Sc", 0.9103, 0.5366, 0.8169], ["Sm", 0.6404, 0.6577, 0.9297], ["O", 0.3484, 0.6862, 0.9619], ["O", 0.9946, 0.6539, 0.9086], ["Sm", 0.9646, 0.8944, 0.8075], ["O", 0.8371, 0.188, 0.6673], ["O", 0.7504, 0.4632, 0.8475], ["O", 0.1724, 0.8338, 0.9591], ["O", 0.7132, 0.8757, 0.7774], ["O", 0.3606, 0.629, 0.8426], ["O", 0.5155, 0.5254, 0.6635], ["Sc", 0.6534, 0.309, 0.8778], ["O", 0.5306, 0.2151, 0.7227], ["O", 0.3775, 0.2332, 0.7957], ["Sm", 0.2236, 0.7481, 0.6892], ["O", 0.3286, 0.3541, 0.7302], ["O", 0.5533, 0.5622, 0.7802], ["O", 0.6149, 0.9325, 0.8398], ["O", 0.3469, 0.3181, 0.8898], ["Sm", 0.5172, 0.7048, 0.6837], ["Sm", 0.5154, 0.3903, 0.7005], ["O", 0.6673, 0.3251, 0.9571], ["O", 0.8206, 0.6509, 0.9585], ["O", 0.6861, 0.8831, 0.6614], ["O", 0.8543, 0.6521, 0.664], ["O", 0.384, 0.6967, 0.7843], ["O", 0.8394, 0.1976, 0.7837], ["O", 0.7602, 0.4292, 0.7873], ["O", 0.3975, 0.1902, 0.6646], ["O", 0.2712, 0.8152, 0.8386], ["O", 0.0219, 0.1098, 0.7861], ["Sc", 0.6735, 0.1584, 0.9327], ["O", 0.6332, 0.9797, 0.906], ["Sm", 0.5697, 0.4098, 0.8114], ["Sm", 0.9305, 0.802, 0.701], ["Sm", 0.1666, 0.6053, 0.9319], ["O", 0.3257, 0.1377, 0.9611], ["O", 0.4473, 0.929, 0.6655], ["O", 0.1713, 0.4783, 0.8937], ["Sm", 0.4375, 0.8249, 0.871], ["Sc", 0.0045, 0.1897, 0.9414], ["O", 0.2006, 0.5392, 0.7249], ["Sc", 0.3434, 0.5246, 0.754], ["O", 0.9958, 0.0259, 0.9611], ["O", 0.1348, 0.9791, 0.7257], ["O", 0.5105, 0.1624, 0.9088]]}, "definitions": "The barrier for holes is the channel's valence edge less the insulator's, and that for electrons is the insulator's conduction edge less the channel's. By our own rule, the glass's valence edge passes over one filled level for every 20 anions, which in oxides usually puts it 0.2 to 0.7 eV under the highest, and with nitrogen can put it further. Its conduction edge passes over up to as many empty levels that are spread over fewer than ten atoms.", "run_times": ["r²SCAN and HSE06 on the channel's crystal in our DFT code (4 atoms): 11 s on 16 vCPUs (Intel Xeon).", "melt, quench and vibrations of the glass with PET-MAD, 6 runs (100 atoms): 1,790 to 2,285 s each on 4 vCPUs (AMD EPYC).", "r²SCAN relaxation of the glass in our DFT code, 6 runs (100 atoms): 127 to 867 s each on 16 vCPUs (AMD EPYC, Intel Xeon).", "levels of the glass in our DFT code, once with HSE06 and twice with dielectric-dependent PBE0, 6 runs (100 atoms): 235 to 692 s each on 16 vCPUs (AMD EPYC, Intel Xeon).", "melt and quench of the insulator on the channel with PET-MAD, 10 runs (282 atoms): 685 to 1,820 s each on 16 vCPUs (AMD EPYC, Intel Xeon).", "r²SCAN relaxation of the stack in our DFT code, 10 runs (372 atoms): 380 to 919 s each on 16 vCPUs (AMD EPYC, Intel Xeon)."]}